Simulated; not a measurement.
{"formula": "Sr2ScAlO5", "space_group": "Ima2", "property": "relaxed structure and formation energy", "method": {"name": "r²SCAN", "program": "dft", "known_error": "On oxides and halides in our tests, it missed measured formation enthalpies by 0.07 eV per atom and volumes by 1% on average. Its competing phases and elements may have used one too. Put on one zero, their energies agreed within 0.13 meV per atom in nine of ten, but about one magnetic run in fifty ended in another state."}, "notes": ["A learned potential took the relaxation's first steps, and DFT finished it. No distortion of lower symmetry was looked for, except any that an order of spins or orbitals brings, so the crystal may be unstable against one.", "The hull is built from a list of measured and predicted phases of these elements, in the same method. Most of those were relaxed by a learned potential and then loosely by DFT, which in a few left the potential's cell as it was.", "In our tests the cohesive energies of 22 transition metals missed by 0.4 eV per atom on average, and a compound carries its elements' errors in proportion.", "A label such as O1 counts that element's sites, in the structure's order.", "The formation energy is relative to fcc Sr (ferromagnetic in r²SCAN, unlike the real metal; the moments lower that metal by about 8 meV per Sr atom), hcp Sc (ferromagnetic in r²SCAN, unlike the real metal; the moments lower that metal by about 40 meV per Sc atom), fcc Al and O₂ molecules.", "Our list of phases has no other structure of this formula, so none was compared.", "The gap in r²SCAN is typically 20 to 30% too narrow, by our tests."], "values": {"formation_energy_eV_per_atom": -3.404, "energy_above_hull_meV_per_atom": 0, "cohesive_energy_eV_per_atom": 6.23, "band_gap_eV": 3.88, "gap_is_direct": true, "least_direct_gap_eV": 3.88, "density_g_per_cm3": 4.39, "volume_Å3_per_atom": 13.74, "magnetic_order": "none", "dimensions_of_bonding": 3, "is_polar": true, "nearest_neighbours_Å": {"Al–O": 1.74, "Sc–O": 2.05, "Sr–O": 2.49}, "neighbours": {"Sr": "9 O at 2.49 to 3.25 Å [1 more O at 3.50 Å]", "Sc": "6 O (2 at 2.05, 2 at 2.06 and 2 at 2.22 Å) [ScO₆ octahedron, angles 87 to 94°]", "Al": "4 O (2 at 1.74 and 2 at 1.80 Å) [AlO₄ tetrahedron, angles 107 to 121°]", "O1": "2 Al at 1.80 Å (156° apart) and 4 Sr (2 at 2.61 and 2 at 3.25 Å)", "O2": "2 Sc at 2.05 and 2.06 Å (169° apart) and 4 Sr (2 at 2.60 and 2 at 2.73 Å)", "O3": "1 Al at 1.74 Å, 1 Sc at 2.22 Å and 3 Sr (1 at 2.49, 1 at 2.81 and 1 at 2.98 Å)"}, "shortest_distances_of_other_pairs_Å": {"Sr–Sc": 3.29, "Sr–Al": 3.3, "Sr–Sr": 3.4, "Al–Al": 3.51, "Sc–Al": 3.73}, "lowest_mixture_of_other_formulas": [{"formula": "Sr6Sc2Al4O15", "space_group": "C2", "share_of_atoms": 0.75, "formation_energy_eV_per_atom": -3.361, "structure_is_by_analogy": true}, {"formula": "SrSc2O4", "space_group": "Pnma", "share_of_atoms": 0.194, "formation_energy_eV_per_atom": -3.647, "structure_is_from": "the Materials Project"}, {"formula": "SrO", "space_group": "Fm-3m", "share_of_atoms": 0.056, "formation_energy_eV_per_atom": -2.976, "structure_is_from": "the Materials Project"}], "energy_above_that_mixture_meV_per_atom": -9}, "structure": {"cell": {"a": 14.793, "b": 5.899, "c": 5.667}, "sites": [["Sr", "8c", 0.1147, 0.0177, 0], ["Sc", "4a", 0, 0, 0.4964], ["Al", "4b", 0.25, 0.5741, 0.0169], ["O", "4b", 0.25, 0.6981, 0.3066], ["O", "8c", 0.0132, 0.7478, 0.248], ["O", "8c", 0.1475, 0.0692, 0.4848]], "relaxed_in": "r²SCAN", "before_relaxation": {"source": "a guess, made by putting other elements into another crystal's structure, and relaxing or resizing it with learned potentials", "space_group": "Ima2", "cell": {"a": 14.849, "b": 5.891, "c": 5.667}, "sites": [["Sr", "8c", 0.1142, 0.017, 0], ["Sc", "4a", 0, 0, 0.4981], ["Al", "4b", 0.25, 0.5737, 0.0213], ["O", "4b", 0.25, 0.6978, 0.3115], ["O", "8c", 0.0134, 0.7489, 0.2486], ["O", "8c", 0.1473, 0.0686, 0.4916]]}}, "notes_on_the_results": {"notes": ["Through its 9 O, Sr shares faces with 3 Sr and 3 Sc, edges with 3 Sr, 1 Sc and 3 Al, and corners with 8 Sr and 1 Al. Through its 6 O, Sc shares faces with 6 Sr, edges with 2 Sr, and corners with 4 Sc (Sc–O–Sc 169°) and 2 Al. Through its 4 O, Al shares edges with 6 Sr, and corners with 2 Sr, 2 Sc and 2 Al (Al–O–Al 156°).", "The relaxed crystal is itself among the listed phases, one built by analogy with a form of Sr₂ScGaO₅.", "No moments survive from a start with parallel spins.", "The band gap is direct, at Γ. The valence bands are as high at the zone-boundary point k = (1, 0, 0), to within 0.01 eV. Here k is in the reciprocal axes of the conventional cell."]}, "run_times": {"relaxation_and_ground_state": ["The learned potential PET-MAD, first guess at the structure, which DFT may not use (18 atoms): 12 s on 4 vCPUs (AMD EPYC).", "r²SCAN single point, 2 runs (18 atoms): 13 s (32 k-points, spin-polarised) and 25 s (147 k-points) on 4 vCPUs (AMD EPYC).", "r²SCAN relaxation (18 atoms, 32 k-points, 5 steps): 18 s on 4 vCPUs (AMD EPYC).", "r²SCAN single point with band energies (18 atoms, 32 k-points, bands at 61 k-points): 14 s on 16 vCPUs (AMD EPYC).", "r²SCAN single point with band energies (18 atoms, 32 k-points, bands at 8 k-points): 11 s on 4 vCPUs (AMD EPYC).", "Together these used 9.0 vCPU-minutes."]}}